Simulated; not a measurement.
{"formula": "SiPF", "space_group": "R3m", "property": "orbital make-up of the electronic states", "method": {"name": "r²SCAN+rVV10, with Löwdin's projections of the states", "program": "our DFT code", "known_error": "In our tests on 61 crystals, our DFT code and VASP agreed within 0.05 eV on a centre and 1 point on a share nine times in ten, but another choice of orbitals often changes a share by 10 to 60% of itself, and typically moves a centre by 0.1 eV, or by 0.3 for an early metal's d and 0.7 for a metal's p."}, "notes": ["Our DFT code projects the states on free atoms' orbitals, made orthogonal by Löwdin's method, and our own script averages over energy, so counts and shares are approximate.", "A shell's centre is the mean energy of the middle 80% of its filled states, over all its element's atoms, and its marks are the means around their 10% and 90% points. Its count includes its share of the bonds, so a formally empty shell has one too.", "Energies are from the valence-band top, and states are counted down to −12 eV. A shell may have gaps between its marks, so its centre is a mean and needn't be a level. Weight in a distant band can pull a mark far out, and the centre too.", "The shares of the highest filled and the lowest empty state are means over any states that are degenerate with them. Those within 0.3 eV can differ, since a flatter band nearby can outweigh that state.", "The remaining notes are on the crystal's structure and ground state.", "The gap in r²SCAN+rVV10 is typically 20 to 30% too narrow, by our tests."], "caution": "Some of these results are doubtful; see the notes after them.", "structure": {"cell": {"a": 3.515, "c": 15.992}, "sites": [["Si", "3a", 0, 0, 0], ["P", "3a", 0, 0, 0.3924], ["F", "3a", 0, 0, 0.9001]], "relaxed_in": "r²SCAN+rVV10", "starting_structure": "a calculated one from the Alexandria database"}, "values": {"filled_shells": {"Si 3p": {"electrons_per_atom": 1.9, "centre_eV": -4.77, "lower_mark_eV": -10.6, "upper_mark_eV": -0.9}, "P 3p": {"electrons_per_atom": 3.7, "centre_eV": -2.13, "lower_mark_eV": -6.3, "upper_mark_eV": -0.3}, "F 2p": {"electrons_per_atom": 5.6, "centre_eV": -5.43, "lower_mark_eV": -7.4, "upper_mark_eV": -3.8}}, "shares_within_0.3_eV_of_the_valence_band_top_percent": {"P 3p": 73, "Si 3p": 11, "F 2p": 7, "the rest": 10}, "shares_within_0.3_eV_of_the_conduction_band_bottom_percent": {"Si 3p": 35, "P 3p": 15, "F 2p": 1, "the rest": 49}, "shares_of_the_highest_filled_state_percent": {"P 3p": 69, "Si 3p": 24, "F 2p": 3, "the rest": 4}, "shares_of_the_lowest_empty_state_percent": {"Si 3p": 35, "P 3p": 16, "F 2p": 1, "the rest": 49}}, "ground_state": {"method": "r²SCAN+rVV10", "program": "our DFT code", "energy_above_hull_meV_per_atom": 81, "magnetic_order": "none"}, "notes_on_the_results": {"notes": ["What a shell has below the lowest energy that is counted, as in the 2s bands of N, O and F, is left out, so its count can be short. That limit may run through a band here, so the marks and centres of Si 3p may depend on it.", "The rest of the states lies in shells that aren't named, such as most elements' outer s, or in no orbital, as between the atoms. At the conduction-band bottom it is so large that the named shells are a poor description."]}, "run_times": {"this_property": ["Our DFT code, r²SCAN+rVV10 single point with density of states (3 atoms, 9×9×9 k-mesh, 19×19×19 k-mesh for the density of states): 16 s on 4 vCPUs (AMD EPYC)."]}}